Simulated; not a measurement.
{"formula": "Ca2MgZn3Ga4", "space_group": "P-4m2", "property": "orbital make-up of the electronic states", "method": {"name": "r²SCAN, with Löwdin's projections of the states", "program": "our DFT code", "known_error": "In our tests on 61 crystals, our DFT code and VASP agreed within 0.05 eV on a centre and 1 point on a share nine times in ten, but another choice of orbitals often changes a share by 10 to 60% of itself, and typically moves a centre by 0.1 eV, or by 0.3 for an early metal's d and 0.7 for a metal's p."}, "notes": ["Our DFT code projects the states on free atoms' orbitals, made orthogonal by Löwdin's method, and our own script averages over energy, so counts and shares are approximate.", "A shell's centre is the mean energy of the middle 80% of its filled states, over all its element's atoms, and its marks are the means around their 10% and 90% points. Its count includes its share of the bonds, so a formally empty shell has one too.", "In our tests against measurement (in arXiv:1505.05245 and arXiv:2007.11150), r²SCAN put the d states of Zn and Cd 1.6 to 3.2 eV too high.", "Energies are from the Fermi level, and states are counted down to −17 eV. A shell may have gaps between its marks, so its centre is a mean and needn't be a level. Weight in a distant band can pull a mark far out, and the centre too.", "Densities of states are of both spins, and are converged to about 5%, except beside narrow peaks and in dips. Those at the Fermi level are averaged over about 0.1 eV, so beside a steep edge they take in its tail.", "The rest of the states lies in shells that aren't named, such as most elements' outer s, or in no orbital, as between the atoms. Most metals' empty p shells aren't projected on, so their neighbours' counts and shares take in part of that weight.", "The empty d shell of Ca is projected on for the shares, and not for the counts.", "The d shell of Ca is wide enough to take in part of the neighbours' states, so its weight at the Fermi level can be too high."], "structure": {"cell": {"a": 4.17, "c": 11.262}, "sites": [["Ca", "2g", 0, 0.5, 0.2602], ["Mg", "1a", 0, 0, 0], ["Zn", "1b", 0.5, 0.5, 0], ["Zn", "2g", 0, 0.5, 0.6346], ["Ga", "1c", 0.5, 0.5, 0.5], ["Ga", "1d", 0, 0, 0.5], ["Ga", "2g", 0, 0.5, 0.8529]], "relaxed_in": "r²SCAN", "starting_structure": "a calculated one from the Alexandria database"}, "values": {"filled_shells": {"Zn 3d": {"electrons_per_atom": 9.9, "centre_eV": -7.48, "lower_mark_eV": -7.8, "upper_mark_eV": -7.1}, "Ga 4s": {"electrons_per_atom": 1.5, "centre_eV": -6.23, "lower_mark_eV": -9.0, "upper_mark_eV": -2.2}, "Ga 4p": {"electrons_per_atom": 3.1, "centre_eV": -2.4, "lower_mark_eV": -6.6, "upper_mark_eV": -0.4}}, "states_at_the_fermi_level_per_eV_per_atom": 0.4, "mean_states_per_eV_per_atom_in_ranges_from_the_fermi_level": {"−1.5 to 0 eV": 0.45, "−0.3 to 0 eV": 0.41, "0 to 0.3 eV": 0.37, "0 to 1.5 eV": 0.25}, "shares_at_the_fermi_level_percent": {"Ga 4p": 63, "Ca 3d": 18, "Ga 4s": 4, "Zn 3d": 1, "the rest": 13}, "states_at_the_fermi_level_per_eV_per_atom_of_its_element": {"Ca 3d": 0.37, "Zn 3d": 0.015, "Ga 4s": 0.043, "Ga 4p": 0.63}}, "ground_state": {"method": "r²SCAN", "program": "our DFT code", "energy_above_hull_meV_per_atom": 49, "magnetic_order": "none"}, "notes_on_the_results": {"notes": ["Within 1.5 eV of the Fermi level the density of states, per eV and atom and averaged over about 0.1 eV, is highest (0.49) at −1.15 eV. Within 1.5 eV of the Fermi level it is lowest (0.18) at +1.15 eV."]}, "run_times": {"this_property": ["Our DFT code, r²SCAN single point with density of states, 2 runs (10 atoms, 324 k-points, 1,536-point k-mesh for the density of states): 28 to 39 s each on 16 vCPUs (AMD EPYC).", "Of these, the runs added for the analysis of the shells (methods run: r²SCAN) used 7.5 vCPU-minutes.", "Of these, the runs added for the analysis of the Fermi level (methods run: r²SCAN) used 10 vCPU-minutes.", "A calculation may also rest on runs that weren't added for it."]}}